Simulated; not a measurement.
{"formula": "YMn2BC", "space_group": "Cm", "property": "electric field gradients and quadrupole couplings", "method": {"name": "r²SCAN", "program": "dft", "known_error": "In our tests on 74 crystals, none a known magnet or with a U, 83 quadrupole couplings lay typically 10% from the measured ones, but small ones can be far off, and in four salts with nearly degenerate d orbitals Fe's Mössbauer splittings were mostly 1.6 to 3 times too large."}, "notes": ["The gradients are for atoms at rest. Vzz is the tensor's principal value of largest size. A coupling is the size of eQVzz/h, for the isotope's tabulated quadrupole moment Q (Stone, IAEA, INDC(NDS)-0833, 2021). A site's number counts its element's sites in the structure's order.", "The gradients are those of the magnetic state, whose order, uneven filling of the orbitals or slight distortion can give a site a gradient or an asymmetry that the structure's symmetry forbids. Where it makes a site's atoms differ, the largest is given. An NQR line leaves out the hyperfine field of that order, which would split it.", "The remaining notes are on the crystal's structure and ground state.", "The crystal's structure is within 0.1 Å of space group C2/m.", "r²SCAN can give a metal moments that are too large, or that the real one lacks, and can choose the wrong order."], "caution": "Some of these results are doubtful; see the notes after them.", "structure": {"cell": {"a": 10.265, "b": 3.516, "c": 6.809, "beta": 91.47}, "sites": [["Y", "2a", 0, 0, 0], ["Y", "2a", 0.0871, 0, 0.4952], ["Mn", "2a", 0.3626, 0, 0.3123], ["Mn", "2a", 0.3716, 0, 0.6831], ["Mn", "2a", 0.7202, 0, 0.8147], ["Mn", "2a", 0.7208, 0, 0.1841], ["B", "2a", 0.2783, 0, 0.9645], ["B", "2a", 0.8153, 0, 0.5257], ["C", "2a", 0.5398, 0, 0.2498], ["C", "2a", 0.5452, 0, 0.7484]], "relaxed_in": "r²SCAN", "starting_structure": "a calculated one from the Alexandria database"}, "values": {"sites": {"Y1": {"Vzz_1e21_V_per_m2": 5.22, "asymmetry": 0.32}, "Y2": {"Vzz_1e21_V_per_m2": 4.68, "asymmetry": 0.4}, "Mn1": {"Vzz_1e21_V_per_m2": -3.95, "asymmetry": 0.95, "isotope": "55Mn", "quadrupole_coupling_size_MHz": 31.5, "highest_NQR_line_MHz": 8.4}, "Mn2": {"Vzz_1e21_V_per_m2": -3.11, "asymmetry": 0.57, "isotope": "55Mn", "quadrupole_coupling_size_MHz": 24.8, "highest_NQR_line_MHz": 7.05}, "Mn3": {"Vzz_1e21_V_per_m2": -2.12, "asymmetry": 0.91, "isotope": "55Mn", "quadrupole_coupling_size_MHz": 16.9, "highest_NQR_line_MHz": 4.54}, "Mn4": {"Vzz_1e21_V_per_m2": -4.68, "asymmetry": 0.49, "isotope": "55Mn", "quadrupole_coupling_size_MHz": 37.4, "highest_NQR_line_MHz": 10.7}, "B1": {"Vzz_1e21_V_per_m2": 0.77, "asymmetry": 0.66, "Vzz_axis": "at 65° to its shortest bond (to Mn)", "isotope": "11B", "quadrupole_coupling_size_MHz": 0.761, "highest_NQR_line_MHz": 0.407}, "B2": {"Vzz_1e21_V_per_m2": 0.81, "asymmetry": 0.69, "Vzz_axis": "at 65° to its shortest bond (to Mn)", "isotope": "11B", "quadrupole_coupling_size_MHz": 0.799, "highest_NQR_line_MHz": 0.43}, "C1": {"Vzz_1e21_V_per_m2": -1.16, "asymmetry": 0.68}, "C2": {"Vzz_1e21_V_per_m2": -2.16, "asymmetry": 0.51}}}, "ground_state": {"method": "r²SCAN", "program": "dft", "energy_above_hull_meV_per_atom": 54, "magnetic_order": "ferrimagnetic"}, "notes_on_the_results": {"notes": ["By Löwdin's projections, B1's p orbital along the axis of Vzz holds 0.86 electrons, and the two across it 0.99 each on average; B2's p orbital along the axis of Vzz holds 0.85 electrons, and the two across it 0.98 each on average. These counts move charge from anions to cations, so they compare only between sites with like neighbours, and to about 0.03 electron. In our tests an imbalance of under 0.2 electron followed the gradient poorly.", "At Y1, Y2, Mn1, Mn2, Mn3, Mn4, C1 and C2, a coarser mesh of k-points may change the gradient by up to a quarter, or by 0.04 × 10²¹ V/m² where it is small.", "Where the asymmetry is near 1, Vzz's sign and axis say little.", "The remaining notes are on the crystal's structure and ground state.", "The crystal's relaxation began in space group Cmcm with 10 atoms in the primitive cell, and didn't keep that symmetry.", "Against the structure on which the magnetic orders were first compared, the lowest one's relaxation strains the crystal by up to 1.6% and shifts atoms by up to 0.23 Å."]}, "run_times": {"this_property": ["r²SCAN single point with electric field gradients, 2 runs (10 atoms, spin-polarised): 2.4 min (1,600 k-points) and 6.3 min (3,240 k-points) on 16 vCPUs (AMD EPYC).", "r²SCAN single point (10 atoms, 800 k-points, spin-polarised): 2.0 min on 16 vCPUs (AMD EPYC).", "Together these used 2.8 vCPU-hours."]}}